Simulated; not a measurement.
{"formula": "Fr2NaFeF6", "space_group": "Fm-3m", "property": "band gap", "method": {"name": "HSE06, without phonons or spin–orbit coupling, but for the values that name the coupling", "program": "dft", "known_error": "In our tests on 44 magnetic insulators of 3d metals, HSE06 missed the measured gap, mostly an edge of absorption, by 0.7 eV on average, and was usually too wide."}, "notes": ["Whether the gap is direct is judged in the zone of the magnetic cell, which is twice as large as the crystal's primitive cell and folds its bands.", "Excitations within a partly filled d shell can absorb light far below this gap.", "That is with the moments along c, and is only an estimate, since a magnet's band edges may be other states in the two methods.", "The remaining notes are on the crystal's structure and ground state.", "Nearly all the compounds of Fr from which the hull is built are copies of like elements' compounds, so a missing competing phase is likelier than usual.", "r²SCAN+U can choose the wrong magnetic order, or give one to a crystal that really has none."], "caution": "The crystal's structure or ground state is in some doubt; see the notes after the results.", "values": {"band_gap_eV": 5.33, "gap_type": "direct", "least_direct_gap_eV": 5.33, "band_gap_with_spin_orbit_eV": 5.31, "sizes_of_the_largest_moments_within_atomic_spheres_μB": {"Fe": 4.14}}, "structure": {"cell": {"a": 8.871}, "sites": [["Fr", "8c", 0.25, 0.25, 0.25], ["Na", "4a", 0, 0, 0], ["Fe", "4b", 0.5, 0.5, 0.5], ["F", "24e", 0.2783, 0, 0]], "relaxed_in": "r²SCAN+U (U = 2.5 eV on Fe)", "starting_structure": "a guess, made by putting other elements into another crystal's structure, with its cell estimated from like compounds, by learned potentials and a fit to DFT's volumes"}, "ground_state": {"method": "r²SCAN+U", "program": "dft", "energy_above_hull_meV_per_atom": 14, "band_gap_eV": 4.0, "band_gap_with_spin_orbit_eV": 3.98, "magnetic_order": "antiferromagnetic", "kind_of_order_is_decided_in_this_method": false}, "notes_on_the_results": {"notes": ["The gap with spin–orbit coupling is HSE06's, less the 0.02 eV that the coupling takes from the gap in r²SCAN+U on this structure.", "The remaining notes are on the crystal's structure and ground state.", "The crystal lies 14 meV per atom above another structure of this formula, one built by analogy with a form of Cs₂NaFeF₆, in space group R-3m.", "The magnetic order is undecided, since the lowest states are too close to rank with confidence."]}, "run_times": {"this_property": ["HSE06 single point with band energies (20 atoms, 18 k-points, bands at 4 k-points, spin-polarised): 35 s on 32 vCPUs (Intel Xeon)."]}}